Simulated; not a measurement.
{"formula": "LaPd2Ge", "space_group": "Pnma", "property": "Bader charges", "method": {"name": "r²SCAN, with Bader's analysis of the density", "program": "our DFT code", "known_error": "In our tests on over 100 crystals, our DFT code's and VASP's mean charges of an element differed by 0.01 e in the median, and by about 0.3 e at most, in perchlorates, where our DFT code's match a calculation with all the electrons."}, "notes": ["A Bader charge is not an oxidation state: in a salt it's usually smaller, and in an alloy it also counts how the atoms share the space.", "Our own script averages the atoms' charges, and gives any maximum of the density on a bond between two like atoms of a non-metal or metalloid to those atoms.", "Electrons between the atoms, as in an electride, count as an atom's unless the density has a maximum there."], "structure": {"cell": {"a": 7.789, "b": 6.966, "c": 5.863}, "sites": [["La", "4c", 0.0345, 0.25, 0.1557], ["Pd", "8d", 0.1742, 0.0517, 0.5883], ["Ge", "4c", 0.3747, 0.25, 0.8434]], "relaxed_in": "r²SCAN", "starting_structure": "a calculated one from the Open Quantum Materials Database"}, "values": {"mean_charges_e": {"La": 1.55, "Pd": -0.68, "Ge": -0.19}, "mean_basin_volumes_Å3": {"La": 21.1, "Pd": 20.4, "Ge": 17.6}}, "ground_state": {"method": "r²SCAN", "program": "our DFT code", "energy_above_hull_meV_per_atom": 3, "magnetic_order": "none"}, "run_times": {"this_property": ["Our DFT code, r²SCAN single point with Bader charges (16 atoms, 300 k-points): 16 s on 16 vCPUs (AMD EPYC)."]}}